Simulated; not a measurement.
{"formula": "Rb5K3H8", "space_group": "R-3m", "property": "orbital make-up of the electronic states", "method": {"name": "r²SCAN+rVV10, with Löwdin's projections of the states", "program": "our DFT code", "known_error": "In our tests on 61 crystals, our DFT code and VASP agreed within 0.05 eV on a centre and 1 point on a share nine times in ten, but another choice of orbitals often changes a share by 10 to 60% of itself, and typically moves a centre by 0.1 eV, or by 0.3 for an early metal's d and 0.7 for a metal's p."}, "notes": ["Our DFT code projects the states on free atoms' orbitals, made orthogonal by Löwdin's method, and our own script averages over energy, so counts and shares are approximate.", "A shell's centre is the mean energy of the middle 80% of its filled states, over all its element's atoms, and its marks are the means around their 10% and 90% points. Its count includes its share of the bonds, so a formally empty shell has one too.", "Energies are from the valence-band top, and states are counted down to −12 eV, or −17 for Rb 4p and K 3p. A shell may have gaps between its marks, so its centre is a mean and needn't be a level. Weight in a distant band can pull a mark far out, and the centre too.", "The shares of the highest filled and the lowest empty state are means over any states that are degenerate with them. Those within 0.3 eV can differ, since a flatter band nearby can outweigh that state.", "These states are calculated without spin–orbit coupling, which would split Rb 4p.", "The remaining notes are on the crystal's structure and ground state.", "The gap in r²SCAN+rVV10 is typically 20 to 30% too narrow, by our tests."], "caution": "Some of these results are doubtful; see the notes after them.", "values": {"filled_shells": {"Rb 4p": {"electrons_per_atom": 6.0, "centre_eV": -10.43, "lower_mark_eV": -10.7, "upper_mark_eV": -10.2}, "K 3p": {"electrons_per_atom": 6.0, "centre_eV": -13.09, "lower_mark_eV": -13.2, "upper_mark_eV": -13.0}, "H 1s": {"electrons_per_atom": 1.6, "centre_eV": -0.47, "lower_mark_eV": -1.0, "upper_mark_eV": -0.2}}, "shares_within_0.3_eV_of_the_valence_band_top_percent": {"H 1s": 90, "the rest": 10}, "shares_within_0.3_eV_of_the_conduction_band_bottom_percent": {"H 1s": 2, "the rest": 98}, "shares_of_the_highest_filled_state_percent": {"H 1s": 95, "the rest": 5}, "shares_of_the_lowest_empty_state_percent": {"the rest": 100}}, "structure": {"cell": {"a": 8.235, "c": 20.221}, "sites": [["Rb", "3a", 0, 0, 0], ["Rb", "3b", 0, 0, 0.5], ["Rb", "9d", 0.5, 0, 0.5], ["K", "9e", 0.5, 0, 0], ["H", "6c", 0, 0, 0.2541], ["H", "18h", 0.1638, 0.8362, 0.5862]], "relaxed_in": "r²SCAN+rVV10", "starting_structure": "a calculated one from the Alexandria database"}, "ground_state": {"method": "r²SCAN+rVV10", "program": "our DFT code", "energy_above_hull_meV_per_atom": 5, "magnetic_order": "none"}, "notes_on_the_results": {"notes": ["The highest energy at which Rb 4p holds most of the states is −10.17 eV, and the next band begins 8.20 eV above that. The highest energy at which K 3p holds most of the states is −12.97 eV, and the next band begins 2.05 eV above that.", "The rest of the states lies in shells that aren't named, such as most elements' outer s, or in no orbital, as between the atoms. At the conduction-band bottom it is so large that the named shells are a poor description. Most metals' empty p shells aren't projected on, so their neighbours' counts and shares take in part of that weight."]}, "run_times": {"this_property": ["Our DFT code, r²SCAN+rVV10 single point with density of states (16 atoms, 4×4×4 k-mesh, 9×9×9 k-mesh for the density of states): 36 s on 16 vCPUs (Intel Xeon)."]}}